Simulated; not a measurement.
{"formula": "LuN", "space_group": "Fm-3m", "property": "the gap in a hybrid whose share of exact exchange follows the crystal's screening", "method": {"name": "a dielectric-dependent hybrid, starting from the crystal as relaxed in r²SCAN", "program": "dft", "run_in": "DD-r²SCANH with spin–orbit coupling", "in_general": "DD-r²SCANH is r²SCAN with a share 1/ε∞ of exact exchange at every range. Elements beyond Ni bring spin–orbit coupling, except beside some lanthanides. Zero-point motion, narrowing wide gaps by up to 1 eV, is omitted. Allowing for both, over 39 solids (Riemelmoser et al., 2026, Nat. Commun. 17, 8323) its mean error was 0.1 eV for gaps under 4.5 eV and 0.4 above. HSE06 rivals it only below 2 eV. The DFT code gives the permittivity and the levels, and our own scripts find the band edges among them.", "caveats": ["This hybrid has no fitted number, but its authors chose r²SCAN as its base by agreement with measured band gaps, and this crystal may have been among those compared."]}, "notes": ["The DFT code calculated the crystal as relaxed in r²SCAN, with no atom moved, in the dielectric-dependent hybrid DD-r²SCANH, which here is r²SCAN with 9.3% exact exchange at every range.", "That share is the inverse of the electronic permittivity, which by perturbation theory in r²SCAN is 10.8."], "values": {"band_gap_by_DD-r²SCANH_in_eV": 0.74, "excess_of_the_least_direct_gap_over_the_band_gap_by_DD-r²SCANH_in_eV": 0.64, "electronic_permittivity_by_r²SCAN": 10.8}, "structure": {"cell": {"a": 4.737}, "sites": [["Lu", "4a", 0, 0, 0], ["N", "4b", 0.5, 0.5, 0.5]], "relaxed_in": "r²SCAN", "starting_structure": "a measured one from the Crystallography Open Database"}, "notes_on_the_results": {"notes": ["Band gap in DD-r²SCANH, with spin–orbit coupling: 0.74 eV, indirect, from Γ to X. The least direct gap is 1.38 eV, at X. Without the coupling the band gap is 0.78 eV."]}, "run_times": {"this_calculation": ["r²SCAN DFPT permittivity and Born charges with their ground state (2 atoms, 9×9×9 k-mesh, 14×14×14 k-mesh for the density and further k-points of its own for the field's response): 10 s on 4 vCPUs (Intel Xeon).", "r²SCAN-based global hybrid single point (2 atoms, 8×8×8 k-mesh): 5 s on 16 vCPUs (Intel Xeon).", "r²SCAN+SOC single point with band energies (2 atoms, 432 k-points, with a search for the band edges over many further k-points): 6 s on 4 vCPUs (Intel Xeon).", "r²SCAN-based global hybrid+SOC single point (2 atoms, 8×8×8 k-mesh): 23 s on 16 vCPUs (Intel Xeon).", "Together these used 8.5 vCPU-minutes."]}}